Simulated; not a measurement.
{"formula": "Bi2Se3", "space_group": "R-3m", "property": "effective masses", "method": {"name": "r²SCAN+rVV10 without spin–orbit coupling or phonons, as the bare bands' conductivity masses, averaged over each edge's carriers at 300 K", "program": "The DFT code and BoltzTraP2 26.3.1", "known_error": "In our tests on two lead chalcogenides, of whose gaps spin–orbit coupling takes much, masses without it were about four times the measured ones or more."}, "notes": ["A carrier's mass is the harmonic mean over directions.", "The distance to the next band is the least at one k-point, among the states within 0.1 eV of the edge.", "The remaining notes are on the crystal's structure and ground state.", "Without spin–orbit coupling, the gap in r²SCAN+rVV10 of a compound of Pb, Bi or Po can be far wider than the real one, as it is in PbTe and Bi₂Te₃.", "With spin–orbit coupling a gap in r²SCAN+rVV10 is usually too narrow, so it needn't be nearer the real one than the gap without."], "caution": "Some of these results are doubtful; see the notes after them.", "values": {"electron_mass_mₑ": 0.18, "electron_masses_by_direction_mₑ": {"in the ab plane": 0.13, "along c": 0.66}, "electron_density_of_states_mass_mₑ": 0.2, "effective_density_of_conduction_states_at_300_K_per_cm3": 2.3e+18, "conduction_bottom_at": "Γ", "distance_to_the_next_conduction_band_eV": 1.01, "hole_mass_mₑ": 0.37, "hole_masses_by_direction_mₑ": {"in the ab plane": 0.31, "along c": 0.6}, "hole_density_of_states_mass_mₑ": 0.35, "effective_density_of_valence_states_at_300_K_per_cm3": 5.3e+18, "valence_top_at": "Γ", "distance_to_the_next_valence_band_eV": 1.09}, "measured": ["The measured electron mass is 0.124 mₑ, a cyclotron mass in the basal plane, at low temperatures, by Shubnikov–de Haas oscillations, on single crystals (Paulino and Avila, arXiv:2306.00827, 2023).", "Measured: electron mass 0.155 m_e.", "Measured: electron mass 0.124 m_e (rhombohedral tetradymite-type, single crystal, in the basal plane, temperature dependence of Shubnikov-de Haas oscillation amplitude).", "Measured: electron mass 0.24 m_e (single crystal, along c, 60 K, photon-energy-dependent ARPES).", "Measured: electron mass 0.16 m_e (density-of-states, from transport, extrapolated to band edge).", "Measured: electron mass 0.124 m_e (in the basal plane, cyclotron mass, B parallel to c).", "Measured: electron mass 0.3 m_e (rhombohedral, along c, parabolic fit to earlier experimental kz dispersion).", "Measured: electron mass 0.19 m_e (rhombohedral tetradymite type, in the basal plane, ARPES).", "Measured: hole mass 0.125 m_e.", "Measured: hole mass 0.24 m_e (in the basal plane, magneto-transport).", "Measured: hole mass 0.12 m_e.", "Measured: hole mass 0.25 m_e (1e+19 carriers per cm³, density-of-states, p-type, approximate)."], "structure": {"cell": {"a": 4.144, "c": 29.347}, "sites": [["Bi", "6c", 0, 0, 0.3992], ["Se", "3a", 0, 0, 0], ["Se", "6c", 0, 0, 0.2145]], "relaxed_in": "r²SCAN+rVV10", "starting_structure": "a measured one from the Crystallography Open Database"}, "ground_state": {"method": "r²SCAN+rVV10", "program": "dft", "energy_above_hull_meV_per_atom": 0, "magnetic_order": "none"}, "notes_on_the_results": {"notes": ["Spin–orbit coupling, which is left out, takes much of HSE06's gap, so the real masses may be far from these, and even several times lighter.", "Spin–orbit coupling may invert these bands, which would make these masses false."]}, "run_times": {"this_property": ["r²SCAN+rVV10 single point with band energies, 3 runs (5 atoms, 200 k-points): from 9 s (bands at 49 k-points) to 14 s (bands at 150 k-points) on 4 vCPUs (Intel Xeon), summing to 34 s.", "r²SCAN+rVV10 single point with band energies, 3 runs (5 atoms, 200 k-points): from 6 s (bands at 216 k-points) to 24 s (bands at 320 k-points) on 16 vCPUs (Intel Xeon), summing to 36 s.", "BoltzTraP2, band interpolation and Boltzmann transport (5 atoms, 2 bands, 447 irreducible k-points): 29 s on 4 vCPUs (AMD EPYC).", "Together these used 14 vCPU-minutes."]}}